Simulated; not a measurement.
{"formula": "LiLa4NiO8", "space_group": "Cmmm", "property": "magnetic ground state among collinear orders", "method": {"name": "r²SCAN+U (U = 2.4 eV on Ni)", "program": "dft", "known_error": "On oxides and halides with a U in our tests, it told rightly whether a magnet has a net moment or is an antiferromagnet in 158 of 184, missed measured ordered moments by 0.3 μB on average, and gave an order to 10 of 11 that really have none. Its competing phases and elements may have used one too. Put on one zero, their energies agreed within 0.13 meV per atom in nine of ten, but about one magnetic run in fifty ended in another state."}, "notes": ["The moments are spins alone, and a site's is that within a sphere whose radius is about 0.4 of its atom's shortest bond.", "A label such as O2 counts that element's sites, in the structure's order.", "In our tests on oxides, the gap in r²SCAN with a U missed measured ones by 0.5 eV on average, and was about as often too wide as too narrow."], "caution": "Some of these results are doubtful; see the notes after them.", "structure": {"cell": {"a": 5.312, "b": 12.866, "c": 5.315}, "sites": [["Li", "2a", 0, 0, 0], ["La", "4i", 0, 0.3628, 0], ["La", "4j", 0, 0.1364, 0.5], ["Ni", "2c", 0.5, 0, 0.5], ["O", "4i", 0, 0.1799, 0], ["O", "4j", 0, 0.3244, 0.5], ["O", "8o", 0.2543, 0, 0.2565]], "relaxed_in": "r²SCAN+U (U = 2.4 eV on Ni)", "starting_structure": "a calculated one from the Materials Project"}, "values": {"magnetic_order": "antiferromagnetic", "kind_of_order_is_decided_in_this_method": true, "net_moment_μB_per_formula_unit": 0.0, "site_moments_μB": {"Ni": [0.89, -0.89], "O2": [0.09, -0.09]}, "list_of_orders": [{"order": "the ground state's order (spins opposed in all of the Ni–Ni pairs at 5.31 Å and half at 6.96 Å)", "energy_meV_per_magnetic_atom": -0.9}, {"order": "spins opposed in half of the Ni–Ni pairs at 5.31 Å and all at 6.96 Å", "energy_meV_per_magnetic_atom": -0.6}, {"order": "spins opposed in none of the Ni–Ni pairs at 5.31 Å and all at 6.96 Å", "energy_meV_per_magnetic_atom": -0.4}, {"order": "spins opposed in half of the Ni–Ni pairs at 5.31 Å and half at 6.96 Å", "energy_meV_per_magnetic_atom": -0.4}, {"order": "parallel spins", "energy_meV_per_magnetic_atom": 0}]}, "ground_state": {"method": "r²SCAN+U", "program": "dft", "energy_above_hull_meV_per_atom": 0}, "notes_on_the_results": {"notes": ["By their coarse meshes of k-points, the list's energies can be several meV off.", "The lowest orders that were compared lie within 1 meV per magnetic atom of each other, so in this method the crystal would order only below about 10 K, if at all, unless other pairs of spins couple more strongly.", "Spins are opposed in all of the Ni–Ni pairs at 5.31 Å and in half at 6.96 Å. The spins form alternating (111) layers, 3.6 Å apart.", "This is the lowest state found from seven collinear starts. The list's distances and energies, per Ni, are from rougher runs with fewer k-points, on the structure relaxed from parallel spins. With the full k-points, and relaxed only where that promised a gain, this state lies 0.9 meV per Ni below parallel spins. Relaxing this order promised next to no gain, so its structure is the one to which the parallel start relaxed. The list leaves out further states, from 0.0 up.", "The electrons with a U may settle in several states, and this is the lowest that a search found in this cell."]}}